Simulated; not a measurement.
{"formula": "CoNb3S6", "space_group": "P6_322", "property": "altermagnetism and spin splitting", "method": {"name": "r²SCAN", "program": "dft", "known_error": "Its classing of a given order agreed with a second analysis for all 137 antiferromagnets in our tests, so it is as sure as the calculated order and structure."}, "notes": ["The remaining notes are on the crystal's structure and ground state.", "Without a U, r²SCAN can turn an insulating sulfide or selenide with moments into a metal, as r²SCAN did GaV₄S₈ in our tests, though most such metals had no gap in HSE06 either.", "r²SCAN can give a metal moments that are too large, or that the real one lacks, and can choose the wrong order."], "caution": "The crystal's structure or ground state is in some doubt; see the notes after the results.", "structure": {"cell": {"a": 5.802, "c": 11.982}, "sites": [["Co", "2c", "1/3", "2/3", 0.25], ["Nb", "2a", 0, 0, 0], ["Nb", "4f", "1/3", "2/3", 0.5019], ["S", "12i", 0.0015, 0.3336, 0.3701]], "relaxed_in": "r²SCAN", "starting_structure": "a calculated one from the Materials Project"}, "values": {"is_altermagnet": false, "largest_spin_moment_within_a_sphere_μB": 2.09, "best_other_order_less_best_altermagnet_meV_per_magnetic_atom": -25}, "measured": ["Measured: ordered moment 1.96 μB (single crystal, for Co, single-crystal neutron diffraction)."], "ground_state": {"method": "r²SCAN", "program": "dft", "energy_above_hull_meV_per_atom": 0, "magnetic_order": "antiferromagnetic"}, "notes_on_the_results": {"notes": ["In the calculated order, spins are opposed in 2/3 of the Co–Co pairs at 5.80 Å and in 2/3 at 6.86 Å. The real crystal's pattern can be another.", "It isn't an altermagnet, since a translation takes one spin's atoms to the other's, which makes the two spins' bands the same at every k-point. Of the orders that were searched, the best altermagnet lies 25 meV per Co higher. That compares the best order of each sort on the structure and k-points of the search's rougher runs, and so leaves out what each gains by relaxing.", "The remaining notes are on the crystal's structure and ground state.", "In its magnetic order, a distortion shifts atoms by up to 0.01 Å, which is averaged out in the structure that is given."]}}